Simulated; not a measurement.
{"material": "amorphous Al₇₀Ta₂₄Ti₆ oxide", "nominal_atomic_percent": {"Al": 25.27, "O": 63.9, "Ta": 8.66, "Ti": 2.17}, "how_its_cells_were_made": "The learned potential PET-MAD-S 1.6 cooled 6 melts of about 99 atoms (starting temperature 3800 to 4300 K) at 83 to 94 K/ps, with its pressure corrected to DFT's, to 45% of their starting temperature, and then to 300 K in a few ps. VASP, in r²SCAN+rVV10 without spin, then relaxed each glass's atoms and volume at 0 K. Springs kept the hot anions from pairing. So fast a quench leaves more disorder than a real glass has, and the composition may really crystallise or unmix.", "cell": "Number 3 of 6. One cell's values scatter about the glass's.", "atoms_in_the_cell": {"Al": 26, "O": 63, "Ta": 8, "Ti": 2}, "structure": {"method": "A learned potential's quench, last relaxed in r²SCAN+rVV10 by our DFT code.", "cubic_cell_side_angstrom": 10.524, "positions_angstrom": {"Al": [[4.68, 0.23, 0.22], [2.82, 6.17, 6.77], [0.13, 1.16, 0.01], [6.62, 3.5, 8.65], [4.77, 3.42, 6.12], [7.62, 4.66, 5.98], [8.92, 1.89, 2.53], [6.11, 7.87, 1.34], [5.54, 4.86, 1.02], [8.58, 6.71, 9.6], [4.01, 7.08, 3.81], [9.85, 9.56, 9.02], [6.81, 8.73, 9.33], [2.39, 5.96, 1.08], [1.57, 7.08, 8.94], [7.78, 0.88, 10.36], [8.27, 6.72, 2.48], [2.76, 1.08, 5.38], [1.64, 1.87, 2.94], [1.64, 8.99, 0.72], [2.29, 3.17, 0.73], [6.08, 4.99, 3.6], [9.5, 5.36, 4.43], [4.07, 4.42, 9.24], [5.96, 1.89, 2.12], [10.1, 10.25, 5.78]], "O": [[7.07, 7.3, 10.33], [8.92, 3.7, 4.98], [3.3, 3.02, 9.93], [0.46, 9.9, 10.38], [6.55, 5.81, 6.91], [4.26, 1.94, 5.5], [7.74, 2.21, 9.22], [10.04, 0.88, 8.82], [9.13, 1.06, 0.97], [1.05, 6.68, 7.26], [7.52, 8.37, 2.5], [5.79, 8.92, 7.91], [10.36, 2.93, 9.9], [7.8, 5.57, 3.79], [8.04, 7.55, 8.01], [4.25, 5.29, 3.46], [3.24, 10.18, 6.34], [7.29, 8.72, 5.46], [4.56, 7.95, 2.3], [3.37, 4.57, 5.96], [7.35, 1.27, 3.02], [4.42, 1.04, 1.93], [8.95, 3.56, 1.79], [9.92, 6.76, 3.38], [7.85, 3.63, 7.37], [8.14, 9.85, 9.6], [10.19, 7.61, 9.12], [10.43, 1.98, 3.43], [5.51, 10.01, 3.75], [2.55, 3.41, 2.5], [9.15, 6.27, 0.93], [0.59, 4.63, 4.47], [4.16, 0.23, 9.07], [9.28, 1.52, 6.44], [5.89, 3.64, 2.26], [2.94, 5.72, 8.56], [2.42, 6.5, 5.0], [8.94, 4.97, 9.35], [0.25, 3.49, 7.11], [5.92, 4.47, 9.91], [0.96, 8.84, 2.36], [3.9, 5.32, 0.56], [6.39, 6.12, 1.92], [1.21, 4.67, 0.64], [1.97, 2.72, 4.74], [5.71, 9.26, 0.22], [2.95, 8.57, 4.01], [9.08, 6.04, 6.04], [4.12, 7.49, 6.91], [9.78, 9.37, 7.28], [5.5, 6.98, 4.74], [2.03, 6.2, 2.75], [0.22, 8.45, 5.32], [1.78, 7.3, 0.19], [1.39, 1.69, 1.15], [5.04, 3.57, 7.84], [0.95, 0.86, 5.75], [6.13, 4.05, 5.13], [2.54, 0.52, 3.64], [2.31, 8.66, 8.66], [9.06, 10.28, 4.34], [6.22, 1.29, 0.44], [3.19, 9.77, 0.97]], "Ta": [[9.81, 4.48, 0.45], [6.12, 7.51, 6.45], [3.8, 9.39, 7.85], [1.08, 7.72, 3.8], [9.4, 2.56, 8.09], [0.04, 2.7, 5.37], [3.9, 9.85, 2.85], [2.53, 4.59, 4.15]], "Ti": [[9.83, 7.45, 7.02], [7.43, 9.7, 3.92]]}}, "density": {"method": "The volume that VASP's r²SCAN+rVV10 gave after the learned potential's quench.", "known_error": "It was 4% from the measured density (root mean square) in 45 oxide glasses and dense films.", "g_per_cm3": 4.63}, "thermal_conductivity": {"method": "Calculated by the harmonic theory of Allen and Feldman, in r²SCAN+rVV10 without spin, by our plane-wave PAW DFT code. That relaxed the cell's atoms again at its volume, to 0.003 eV/Å, and found its force constants by perturbation theory, at 500 eV and Γ. They were interpolated to 4×4×4 wavevectors, with the long-ranged forces of the Born charges. A mode's diffusivity sums its couplings to the others by the heat flux, and we gave that sum's delta function a Gaussian's standard deviation of 1.5 meV, which is four spacings of the lower half of the modes. The modes have Bose–Einstein statistics, and the structure is frozen at every temperature. Anharmonicity, the long free paths of sound waves, any electrons' heat and a film's interfaces are left out.", "known_error": "It usually reads low, and it failed its check on films. For about 55 bulk oxide glasses at room temperature, it gave a median 0.8 of the measured value, and 0.65 to 1.1 for eight in ten. About a quarter of those were measured as diffusivities, which we multiplied by our own heat capacities. For 19 oxide and nitride films the median was 0.8 too, but that range was 0.5 to 1.6, and it predicted the changes between one laboratory's films no better than assuming none. In–Zn and In–Ga–Zn oxides read 0.45 to 0.75, and no oxide of Hf or Zr could be checked. Other temperatures are nearly unchecked, and the cold values can be much lower still, as Si₃N₄'s was at 100 K.", "at_300_k_w_per_m_k": 1.02, "along_x_y_and_z_at_300_k_w_per_m_k": [0.982, 0.963, 1.11], "by_temperature_w_per_m_k": {"100 K": 0.407, "150 K": 0.623, "200 K": 0.793, "250 K": 0.922, "300 K": 1.02, "400 K": 1.15, "500 K": 1.22, "600 K": 1.26}}, "dielectric_response": {"method": "Perturbation theory in r²SCAN+rVV10 by our DFT code, on a shifted 2×2×2 mesh, with the ions' part from the harmonic modes at Γ. One soft mode can dominate that part in a cell.", "known_error": "These weren't themselves checked against measurements. In 356 oxide cells both constants were a median 2% above those of a method in VASP, whose static constant erred by about 25% against measured oxides. That one was 1.6 to 1.8 times too high for five of nine films with much La or Zr, and only 0.4 to 0.6 of the four highest measured constants, those of Nb₂O₅, SrTa₂O₆, LaLuO₃ and a bismuth borate.", "electronic_dielectric_constant": 3.3, "static_dielectric_constant": 13.3, "mean_born_charges_e": {"Al": 2.96, "O": -2.01, "Ta": 5.12, "Ti": 4.36}}, "run_times": ["r²SCAN+rVV10 relaxation, perturbation theory with a field and Allen–Feldman sums in our DFT code (99 atoms): 364 s on 16 vCPUs (AMD EPYC)."]}